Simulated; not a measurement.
{"material": "amorphous SiO₂/largely crystalline HfO₂ with an oxide layer of 75% Cs and 25% Pb", "family": "dipole layers between amorphous silica and largely crystalline hafnia", "design": {"dopant": "Cs", "codopant": "Pb", "share": 25}, "added_cations_1e14_per_cm2": {"Cs": 5.44, "Pb": 1.81}, "method": "Learned potentials made this structure. NEP89 quenched the two films, and PET-MAD relaxed them, and then, with every mass set to 25 u, melted the middle of the stack at 5000 K, held it at 3200 K for 4.5 ps, cooled it to 1400 K in 9 ps and then to 100 K, and relaxed it. r²SCAN at 500 eV (PAW, Γ point, dipole correction) then relaxed it for up to 12 steps, towards 0.12 eV/Å. Atoms tagged 0 stayed where the potentials put them, and those tagged 2 moved as one body. The undoped stacks' and crystalline oxides' values were calculated beforehand in the DFT code, with the same PAW files. A threshold shift is the vacuum step of a blank, which is the same stack with a layer of HfO₂, less this stack's.", "check_against_measurements": "This method missed its check: for six elements, differences between mean shifts were 0.32 V off, where 0.25 was allowed and predicting no change gives 0.44. That supports a large change's direction, and not its size. The other quantities are unchecked. No measured shift was compared for Cs. No measured shift was compared for Pb.", "limits": "There is no silicon channel, gate metal or fixed charge, and the layer was put at the interface by hand. The potentials have no explicit long-range electrostatics. PET-MAD's energies favour large dipoles more than r²SCAN's do, so it probably exaggerates differences between layers. The slab's free faces can set its gap. The melt's height is fixed by an assumed volume for each oxide, which the added thickness mostly repeats.", "note": "This is one small glass. Its step scatters from glass to glass by 0.6 to 1.2 V, depending on the layer, so only the mean of many is a prediction. A state's shares are as the DFT code divides it among the atoms, and another division would give other shares.", "zero_of_the_shifts": "The blank only adds HfO₂ to HfO₂, which should shift nothing, yet its vacuum step lies 0.26 ± 0.05 V from that of the stack with no layer, for an unknown cause. So the zero of these shifts is unsure by about that much, and those from the blank were mostly more negative than the measured ones.", "threshold_shift_of_all_cells_V": {"mean": -2.036, "standard_error": 0.105, "cells": 127, "mean_from_the_stack_with_no_layer": -1.767}, "r2SCAN": {"vacuum_step_hafnia_less_silica_eV": -0.396, "slab_gap_eV": 3.667, "highest_filled_state_shares": {"O": 0.85, "Si": 0.0, "Hf": 0.03, "Cs": 0.02, "Pb": 0.1}, "lowest_empty_state_shares": {"O": 0.5, "Si": 0.09, "Hf": 0.03, "Cs": 0.26, "Pb": 0.12}, "threshold_shift_V": -1.285, "largest_force_left_eV_per_angstrom": 0.056, "dopants": {"Cs": {"effective_coordination_number": 4.71, "oxygen_bond_angstrom": 3.003, "share_of_its_oxygens_on_Si": 0.54, "share_of_its_oxygens_on_Hf": 0.5}, "Pb": {"effective_coordination_number": 3.6, "oxygen_bond_angstrom": 2.358, "share_of_its_oxygens_on_Si": 0.12, "share_of_its_oxygens_on_Hf": 0.88}}, "Si_O_Si_bridges": 46, "oxygens_on_one_Si": 4, "O_O_bonds": 0}, "structure_from_the_learned_potentials": {"cell_angstrom": [10.5, 10.5, 30.0], "elements": "O O Si O O Si O Si Si O O O Si O O O O O O O O O O Si O O O O O Si Si O Si Si O O O O Si O O O O Si Si O Si Si Si O O Si Si O Si O O O Si O O O Si O Si O O Si O O O Si O O Hf O O O Hf O Hf O O O O O O Hf O O Hf O O O O O Hf O Hf O Hf O Hf O Hf Hf O Hf Hf Hf O Hf O O Hf O O Hf O Hf O Hf O O O O O O O O Hf Hf O Hf O O O O Hf O Hf O O O O Cs Cs O Cs Cs Pb Cs Pb O Cs O O", "tags": "1011100100000111101111000110011001011110001000101000001011010010000110101212212112111221121111211222112222122221212121221122122111121112222112121111111111111", "positions_angstrom": [[6.452, 6.97, 10.854], [4.267, 9.809, 8.652], [1.863, 2.556, 10.262], [0.109, 3.092, 12.956], [0.359, 1.982, 10.583], [1.011, 0.326, 6.605], [6.202, 9.382, 6.732], [7.572, 0.116, 11.789], [4.406, 6.244, 7.073], [1.91, 1.123, 5.503], [3.037, 5.492, 7.464], [6.726, 3.792, 5.044], [10.164, 8.204, 6.492], [1.168, 6.68, 9.952], [1.397, 0.086, 12.644], [6.479, 10.255, 12.96], [8.582, 3.162, 11.384], [7.624, 4.59, 7.462], [2.227, 9.434, 10.288], [8.977, 0.839, 12.32], [2.416, 3.13, 11.68], [2.856, 1.382, 9.763], [8.337, 10.475, 7.722], [10.288, 6.881, 9.033], [7.386, 8.302, 8.771], [1.834, 3.79, 9.196], [7.961, 9.189, 11.15], [5.408, 3.419, 7.326], [9.9, 5.67, 8.028], [5.075, 9.364, 13.224], [5.248, 6.504, 11.917], [10.489, 1.35, 7.31], [3.357, 1.663, 6.03], [2.069, 6.617, 11.345], [8.288, 2.269, 6.39], [1.382, 5.423, 12.256], [3.716, 6.454, 11.192], [2.276, 3.91, 14.292], [7.682, 7.829, 10.265], [9.252, 4.658, 5.54], [2.946, 2.609, 7.311], [0.332, 9.541, 5.879], [5.304, 7.784, 13.0], [2.288, 4.052, 7.639], [7.985, 3.82, 6.072], [8.599, 2.178, 9.026], [7.609, 2.598, 10.214], [4.647, 9.438, 7.111], [2.819, 10.373, 9.148], [0.233, 6.815, 5.857], [1.908, 10.267, 7.829], [6.268, 4.406, 8.315], [8.918, 1.454, 7.628], [4.84, 5.424, 5.708], [1.588, 3.906, 12.88], [10.433, 8.205, 8.106], [3.927, 9.864, 12.214], [6.518, 3.705, 9.752], [7.622, 9.087, 7.385], [9.091, 7.012, 10.165], [4.16, 0.255, 6.258], [5.475, 5.844, 8.282], [9.849, 2.187, 11.836], [4.175, 7.852, 6.864], [10.364, 5.351, 6.495], [8.543, 8.26, 6.332], [1.026, 4.237, 6.638], [2.309, 9.552, 11.92], [5.595, 5.212, 12.738], [4.233, 2.712, 5.114], [6.89, 1.245, 10.814], [5.255, 3.833, 5.729], [8.194, 5.887, 19.396], [6.712, 0.784, 24.896], [7.023, 2.392, 20.812], [6.715, 4.284, 24.906], [1.461, 0.782, 24.896], [8.241, 9.271, 19.13], [2.756, 9.525, 24.527], [5.191, 6.096, 19.34], [6.735, 6.164, 20.784], [9.482, 2.532, 23.137], [5.548, 0.782, 21.244], [9.963, 4.192, 16.905], [1.589, 9.521, 16.118], [9.153, 7.784, 24.948], [6.76, 6.031, 22.944], [4.326, 4.112, 19.429], [5.864, 4.285, 21.228], [6.757, 9.534, 22.939], [1.463, 5.98, 20.886], [0.754, 0.778, 21.142], [2.839, 4.544, 20.723], [5.511, 7.832, 21.253], [6.761, 2.541, 22.942], [9.4, 7.506, 17.377], [9.66, 4.419, 18.805], [1.509, 6.028, 22.944], [2.759, 2.528, 24.53], [6.713, 7.785, 24.897], [7.102, 9.577, 20.776], [0.679, 3.023, 19.023], [8.008, 9.531, 24.522], [4.229, 9.527, 23.137], [0.095, 0.782, 23.422], [8.009, 2.53, 24.526], [5.69, 9.561, 19.218], [8.009, 6.031, 24.529], [2.757, 6.026, 24.532], [0.094, 7.781, 23.423], [3.902, 7.778, 24.954], [4.546, 0.822, 19.339], [3.907, 4.276, 24.956], [8.122, 0.755, 20.97], [5.343, 7.778, 23.426], [0.236, 7.749, 21.315], [4.231, 6.029, 23.143], [3.46, 9.725, 16.389], [1.46, 7.778, 24.899], [0.098, 4.282, 23.427], [3.213, 9.875, 19.907], [1.472, 9.385, 20.726], [9.153, 0.779, 24.948], [9.48, 9.532, 23.131], [3.379, 4.306, 17.751], [3.901, 0.773, 24.95], [1.511, 2.538, 22.943], [3.919, 8.174, 17.513], [8.385, 3.184, 19.67], [2.714, 7.518, 20.558], [4.328, 8.032, 19.517], [5.348, 4.281, 23.43], [3.246, 2.234, 19.934], [1.497, 2.666, 20.777], [0.264, 4.288, 21.333], [4.233, 2.531, 23.143], [1.507, 9.529, 22.94], [9.156, 4.279, 24.95], [5.342, 0.779, 23.424], [0.591, 8.907, 19.03], [9.367, 7.699, 19.448], [1.464, 4.281, 24.905], [8.033, 7.746, 21.111], [9.481, 6.031, 23.14], [0.407, 6.039, 19.198], [10.13, 9.077, 14.033], [6.95, 8.466, 16.693], [5.713, 2.537, 19.184], [9.607, 0.784, 17.952], [8.617, 4.938, 14.247], [1.025, 7.426, 17.161], [4.043, 5.921, 15.304], [1.668, 3.15, 16.81], [4.003, 0.79, 17.39], [4.798, 2.458, 13.12], [1.906, 7.963, 12.282], [4.668, 9.606, 14.763]]}, "structure_after_r2SCAN": {"cell_angstrom": [10.5, 10.5, 30.0], "elements": "O O Si O O Si O Si Si O O O Si O O O O O O O O O O Si O O O O O Si Si O Si Si O O O O Si O O O O Si Si O Si Si Si O O Si Si O Si O O O Si O O O Si O Si O O Si O O O Si O O Hf O O O Hf O Hf O O O O O O Hf O O Hf O O O O O Hf O Hf O Hf O Hf O Hf Hf O Hf Hf Hf O Hf O O Hf O O Hf O Hf O Hf O O O O O O O O Hf Hf O Hf O O O O Hf O Hf O O O O Cs Cs O Cs Cs Pb Cs Pb O Cs O O", "tags": "1011100100000111101111000110011001011110001000101000001011010010000110101212212112111221121111211222112222122221212121221122122111121112222112121111111111111", "positions_angstrom": [[6.463, 6.989, 10.835], [4.267, 9.809, 8.652], [1.874, 2.556, 10.265], [0.123, 3.127, 12.938], [0.365, 1.995, 10.58], [1.011, 0.326, 6.605], [6.202, 9.382, 6.732], [7.583, 0.136, 11.76], [4.406, 6.244, 7.073], [1.91, 1.123, 5.503], [3.037, 5.492, 7.464], [6.726, 3.792, 5.044], [10.164, 8.204, 6.492], [1.175, 6.678, 9.921], [1.456, 0.08, 12.654], [6.476, 10.254, 12.904], [8.591, 3.192, 11.365], [7.624, 4.59, 7.462], [2.149, 9.445, 10.245], [8.975, 0.872, 12.305], [2.439, 3.134, 11.67], [2.866, 1.387, 9.748], [8.337, 10.475, 7.722], [10.288, 6.881, 9.033], [7.386, 8.302, 8.771], [1.841, 3.788, 9.191], [7.997, 9.216, 11.116], [5.408, 3.419, 7.326], [9.9, 5.67, 8.028], [5.054, 9.378, 13.105], [5.246, 6.511, 11.879], [10.489, 1.35, 7.31], [3.357, 1.663, 6.03], [2.091, 6.622, 11.308], [8.288, 2.269, 6.39], [1.403, 5.434, 12.212], [3.731, 6.472, 11.131], [2.308, 3.937, 14.254], [7.695, 7.841, 10.262], [9.252, 4.658, 5.54], [2.946, 2.609, 7.311], [0.332, 9.541, 5.879], [5.302, 7.791, 12.958], [2.288, 4.052, 7.639], [7.985, 3.82, 6.072], [8.599, 2.178, 9.026], [7.614, 2.613, 10.212], [4.647, 9.438, 7.111], [2.816, 10.377, 9.147], [0.233, 6.815, 5.857], [1.908, 10.267, 7.829], [6.268, 4.406, 8.315], [8.918, 1.454, 7.628], [4.84, 5.424, 5.708], [1.604, 3.93, 12.851], [10.433, 8.205, 8.106], [3.963, 9.838, 12.015], [6.518, 3.713, 9.747], [7.622, 9.087, 7.385], [9.098, 7.018, 10.163], [4.16, 0.255, 6.258], [5.475, 5.844, 8.282], [9.853, 2.223, 11.83], [4.175, 7.852, 6.864], [10.364, 5.351, 6.495], [8.543, 8.26, 6.332], [1.026, 4.237, 6.638], [2.32, 9.55, 11.872], [5.588, 5.204, 12.672], [4.233, 2.712, 5.114], [6.892, 1.257, 10.787], [5.255, 3.833, 5.729], [8.074, 5.85, 19.111], [6.574, 0.764, 24.591], [6.888, 2.357, 20.516], [6.577, 4.263, 24.6], [1.323, 0.762, 24.591], [8.113, 9.247, 18.826], [2.618, 9.504, 24.222], [5.059, 6.078, 19.037], [6.603, 6.147, 20.478], [9.344, 2.511, 22.832], [5.415, 0.755, 20.941], [9.785, 4.116, 16.654], [1.415, 9.484, 15.87], [9.016, 7.763, 24.643], [6.622, 6.01, 22.639], [4.213, 4.072, 19.193], [5.727, 4.26, 20.917], [6.619, 9.513, 22.634], [1.318, 5.964, 20.586], [0.627, 0.753, 20.833], [2.695, 4.534, 20.434], [5.376, 7.82, 20.945], [6.623, 2.52, 22.637], [9.263, 7.476, 17.036], [9.547, 4.357, 18.545], [1.371, 6.008, 22.639], [2.621, 2.507, 24.225], [6.575, 7.764, 24.592], [6.963, 9.557, 20.475], [0.584, 2.971, 18.728], [7.87, 9.51, 24.217], [4.091, 9.506, 22.832], [-0.043, 0.761, 23.117], [7.871, 2.509, 24.221], [5.551, 9.55, 18.903], [7.871, 6.01, 24.224], [2.62, 6.005, 24.226], [-0.044, 7.76, 23.118], [3.764, 7.757, 24.649], [4.4, 0.802, 19.064], [3.769, 4.256, 24.651], [7.984, 0.727, 20.676], [5.205, 7.758, 23.121], [0.084, 7.719, 21.003], [4.093, 6.008, 22.838], [3.269, 9.729, 16.154], [1.322, 7.757, 24.594], [-0.04, 4.261, 23.122], [3.076, 9.851, 19.625], [1.328, 9.357, 20.422], [9.015, 0.758, 24.642], [9.342, 9.512, 22.826], [3.286, 4.208, 17.495], [3.763, 0.752, 24.644], [1.373, 2.517, 22.638], [3.772, 8.168, 17.23], [8.244, 3.137, 19.367], [2.568, 7.497, 20.253], [4.189, 8.017, 19.233], [5.21, 4.26, 23.125], [3.148, 2.217, 19.727], [1.37, 2.641, 20.494], [0.112, 4.271, 21.012], [4.096, 2.51, 22.838], [1.369, 9.508, 22.635], [9.019, 4.258, 24.645], [5.205, 0.758, 23.119], [0.457, 8.875, 18.722], [9.223, 7.666, 19.143], [1.326, 4.26, 24.599], [7.895, 7.725, 20.806], [9.343, 6.01, 22.835], [0.283, 6.017, 18.878], [10.052, 8.968, 13.828], [6.853, 8.605, 16.404], [5.586, 2.498, 18.876], [9.521, 0.747, 17.628], [8.58, 5.074, 14.303], [0.897, 7.359, 16.882], [4.217, 5.845, 15.333], [1.631, 3.051, 16.557], [3.728, 0.827, 17.143], [4.809, 2.48, 13.21], [1.932, 7.966, 12.238], [4.552, 9.702, 14.592]]}, "run_times": ["melt and quench of 2 cells with the learned potential PET-MAD, 64 runs (157 atoms): 2,016 to 4,639 s each on 4 vCPUs (AMD EPYC, Intel Xeon).", "r²SCAN relaxation, 127 runs (157 atoms): 111 to 1,214 s each on 16 vCPUs (AMD EPYC, Intel Xeon).", "HSE06 single point, 4 runs (157 atoms): 427 to 659 s each on 16 vCPUs (AMD EPYC)."]}